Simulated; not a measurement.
{"formula": "FrInH4", "space_group": "I4_1/amd", "property": "spin–orbit splittings at the band edges", "method": {"name": "r²SCAN with spin–orbit coupling", "program": "dft", "known_error": "In our tests on 11 semiconductors with no atom heavier than tellurium, r²SCAN's split-off energies were typically 5% under the measured ones (in Carrier and Wei, arXiv:cond-mat/0403409), while its gaps are usually too narrow, and its spin splittings have had only one test against measurement (Sakano et al., arXiv:1205.3005)."}, "notes": ["The bands, and so the gap, were made self-consistent with spin–orbit coupling, with no atom moved.", "The crystal has an inversion, which with time reversal keeps every level twofold, so no band's spins are split.", "Coordinates of k are in the reciprocal axes of the conventional cell.", "The remaining notes are on the crystal's structure and ground state.", "Nearly all the compounds of Fr from which the hull is built are copies of like elements' compounds, so a missing competing phase is likelier than usual.", "The gap in r²SCAN is typically 20 to 30% too narrow, by our tests."], "structure": {"origin_choice": 2, "cell": {"a": 5.893, "c": 15.111}, "sites": [["Fr", "4a", 0, 0.75, 0.125], ["In", "4b", 0, 0.25, 0.375], ["H", "16h", 0, 0.0008, 0.3095]], "relaxed_in": "r²SCAN", "starting_structure": "a guess, made by putting other elements into another crystal's structure, with its cell estimated from like compounds, by learned potentials and a fit to DFT's volumes"}, "values": {"r²SCAN_gap_without_the_coupling_eV": 4.46, "r²SCAN_gap_with_the_coupling_eV": 4.46, "valence_top_at": "near k = (0.24, 0.24, 0)", "conduction_bottom_at": "Γ", "valence_spin_splitting_meV": 0, "valence_spin_splitting_coefficient_α_eV_Å": 0, "conduction_spin_splitting_meV": 0, "conduction_spin_splitting_coefficient_α_eV_Å": 0}, "ground_state": {"method": "r²SCAN", "program": "dft", "energy_above_hull_meV_per_atom": 0, "magnetic_order": "none"}, "notes_on_the_results": {"notes": ["Without the coupling, neither edge is a threefold level that lies clear of the other bands, so no split-off energy is given."]}, "run_times": {"this_property": ["r²SCAN+SOC single point with band energies (12 atoms, 32 k-points, with a search for the band edges over many further k-points): 92 s on 16 vCPUs (Intel Xeon)."]}}